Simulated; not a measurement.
{"formula": "Na3YNp2Se6", "space_group": "C2/m", "property": "a calculation that gave no result", "of": {"calculation": "an absorption spectrum", "settings": {"gap": "HSE06", "wavelength": 589, "thickness": 500}}, "method": {"name": "an absorption spectrum, for the crystal as relaxed in r²SCAN+rVV10", "program": "dft"}, "notes": ["The remaining notes are on the crystal's structure and ground state.", "A partly filled 5f shell has several states in r²SCAN, and a calculation can end in one that is up to 0.1 eV per atom above the lowest, with another gap and another ranking of the magnetic orders.", "The ground state's moments on neptunium are the spins alone, without the orbital moments that spin–orbit coupling brings. The real moments on neptunium, and their order, may be quite different, or they may vanish.", "With moments on an open 5f shell, the gap in r²SCAN+rVV10 was typically one to two thirds of HSE06's in our tests, both without spin–orbit coupling, which may narrow them.", "With spin–orbit coupling a gap in r²SCAN+rVV10 is usually too narrow, so it needn't be nearer the real one than the gap without.", "r²SCAN+rVV10 can choose the wrong magnetic order, or give one to a crystal that really has none."], "structure": {"cell": {"a": 7.263, "b": 12.598, "c": 7.282, "beta": 109.48}, "sites": [["Na", "2a", 0, 0, 0], ["Na", "4g", 0, 0.3325, 0], ["Y", "2d", 0, 0.5, 0.5], ["Np", "4h", 0, 0.1661, 0.5], ["Se", "4i", 0.252, 0, 0.737], ["Se", "8j", 0.2424, 0.3367, 0.7371]], "relaxed_in": "r²SCAN+rVV10", "starting_structure": "a calculated one from the Alexandria database"}, "ground_state": {"method": "r²SCAN+rVV10", "program": "dft", "energy_above_hull_meV_per_atom": 1, "magnetic_order": "ferromagnetic"}, "notes_on_the_results": {"notes": ["The electrons settled in another state when the spectrum was calculated."]}, "run_times": {"this_calculation": ["r²SCAN+rVV10 single point with independent-particle optics (12 atoms, 150 k-points, 1 k-point for the optics, 48 empty bands, spin-polarised): 8.3 min on 16 vCPUs (Intel Xeon)."]}}